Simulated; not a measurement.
{"step": "Me-amd* + H2O2* → HMe-amd* + OOH*", "abbreviations": {"HMe-amd": "N,N'-dimethylacetamidine, C4H10N2", "Me-amd": "N,N'-dimethylacetamidinate, C4H9N2"}, "face": "Ni(111)", "about": "Part of a network of reactions for the thermal atomic layer deposition of Ni on itself. The slab was cut from the crystal at rev-vdW-DF2's lattice (a = 3.497 Å), and is 6.1 Å thick, with its lowest 50% of atoms held. It's a magnet in rev-vdW-DF2, with up to 0.7 μB on an atom, and the learned potentials that proposed its structures take no spin. In rev-vdW-DF2's tests of this slab with Cl, CO and an adatom, a finer k-mesh than the energies' moved an energy of adsorption by up to 0.01 eV (0.8%), a wider cell (where the site was the same) by 0.007 eV (0.4%), and more held layers by 0.01 eV (0.6%), where the percentages are of those energies' mean size. r²SCAN+rVV10 makes the clean slab a stronger magnet than rev-vdW-DF2 does (0.81 μB an atom against 0.65), and can stand apart on it: counted from CH₄ and H₂, it puts a C atom 0.48 eV higher, against at most 0.13 on the pure metals without spin.", "method": "Plane-wave PAW DFT in our DFT code. rev-vdW-DF2 made the structures and vibrations, from starts that learned potentials proposed, and r²SCAN+rVV10, optB88-vdW and RPBE are single points on those structures. optB88-vdW is close kin to rev-vdW-DF2, so their agreement shows little, and RPBE has no dispersion, so it binds large fragments too weakly. A star marks what is adsorbed. Each fragment is alone in its cell on a clean face, where a film that grows is crowded and rough. Energies are electronic, with no zero-point energy unless they say so. The slab is Ni64, with its lowest 32 atoms held, in a cell of 0.85 nm² by 25 Å, with a dipole correction. Its k-mesh is 2×2 shifted for structures and 3×3 shifted for energies, which are extrapolated from a Gaussian smearing of 0.2 eV. Each energy had a search for lower electronic states. rev-vdW-DF2's also tested for a magnet, and the other methods have spin only where it found one. Wavenumbers are with the slab held still, so by the reduced mass the stretch of a bond to one of its atoms is too low, by up to about half where that atom is much the lighter. Reactants and products are each at their lowest found, and apart, from runs that aren't among those timed here. Atoms count as bonded within 1.22 times the sum of their covalent radii plus 0.1 Å, and hollows of different stacking aren't told apart.", "search": "The learned potential PET-MAD began 18 scans and 40 guesses with the bonds half made, and refined the lowest, which it also tried at 24 other places. Another learned potential climbed from 32 copies of the lowest tops. DFT tried 3 of the lowest paths, and a lower one may exist. Moves between sites and conformers are taken to be faster than the step. One calculator jumped between all these structures, which is the likely cause of any warning on its trajectory's energy.", "known_errors": ["Against 15 barriers of small molecules on Ru, Rh, Ir and NiAl, derived from measurements (three are those of functionals that match molecular beams, one of them RPBE), the mean absolute error was 0.41 eV (46% of the mean size) in rev-vdW-DF2, 0.50 (55%) in r²SCAN+rVV10, 0.35 (39%) in optB88-vdW and 0.16 (18%) in RPBE. On average rev-vdW-DF2 put the 7 from the gas 0.56 eV (77%) too low, the 5 splittings on the surface 0.29 eV (31%) too low and the 3 recombinations 0.28 eV (22%) too high. In rev-vdW-DF2, 29 differences between them of over 0.2 eV (0.87 on average) were 58% off, and 86% had the right sign. So rev-vdW-DF2 missed our pass mark (0.2 eV and 25%, with differences under 50% off and 85% right in sign). RPBE met it. Trends between faces are barely tested. No measured case had a halogen, a precursor or a large ligand, or was on Mo or a silicide.", "A random 162 steps were searched again on PET-MAD alone, about three times as hard and from another seed. In rev-vdW-DF2 its top was over 0.1 eV lower (about 14% of a typical barrier) in 24, and that much higher in 11. Only 10 of the lower ones were converged saddles that lead to the products, and those were at most 0.5 eV lower.", "As a test of the program alone, VASP made r²SCAN+rVV10 single points on the same structures for 1099 steps of smaller fragments without spin. Its barriers differed from our DFT code's by a mean 0.004 eV (0.6% of their mean size), and by at most 0.03."], "outcome": "The top is a saddle that was converged on DFT's forces, with a negative curvature along its mode. DFT relaxations from its two sides gave the structures before and after it. Those could stop at 0.05 eV/Å, so either may be a shelf and no true minimum.", "top_above_the_reactants_eV": {"rev-vdW-DF2": 0.07, "r²SCAN+rVV10": 0.15, "optB88-vdW": 0.03, "RPBE": 0.14, "range": "0.12 eV, of values near zero (0.12 eV without RPBE)"}, "rates": {"about": "By transition-state theory, at kT/h over the highest in free energy of the top and the two sides, with no tunnelling, diffusion or count of equivalent paths. Where two fragments meet, a constant is per site, and is to be multiplied by both coverages. The adsorbate's atoms vibrate harmonically on a rigid slab, with imaginary modes and those under 50 cm⁻¹ raised to that, which understates the entropy of what is loosely bound.", "°C": [200, 300, 400], "forward": {"rev-vdW-DF2_zero_point_change_to_the_top_eV": -0.09, "rev-vdW-DF2_prefactor_over_the_top_at_300_°C_per_s": "7.3e+11", "log10_rate_constant_per_s": {"rev-vdW-DF2": [12.1, 12.0, 12.0], "r²SCAN+rVV10": [11.2, 11.3, 11.4], "optB88-vdW": [12.5, 12.4, 12.3], "RPBE": [11.3, 11.4, 11.4], "range": [1.3, 1.1, 0.9], "range_without_RPBE": [1.3, 1.1, 0.9]}}}, "in_rev-vdW-DF2": {"apart": {"Me-amd*": "N to 1 Ni; N to 2 Ni", "H2O2*": "O to 1 Ni", "HMe-amd*": "N to 2 Ni; C to 1 Ni; N to 1 Ni"}, "along_the_path": {"before": {"eV_against_the_top_on_the_structures_mesh": -0.14, "parting_O16–H17_Å": 1.02, "forming_N11–H17_Å": 1.72, "bonded": "N to 1 Ni (×2); O to 1 Ni"}, "top": {"eV_against_the_top_on_the_structures_mesh": 0.0, "parting_O16–H17_Å": 1.28, "forming_N11–H17_Å": 1.22, "bonded": "N to 1 Ni (×2); O to 1 Ni"}, "after": {"eV_against_the_top_on_the_structures_mesh": -0.06, "parting_O16–H17_Å": 1.62, "forming_N11–H17_Å": 1.07, "bonded": "N to 1 Ni (×2); O to 1 Ni"}}, "at_the_top": {"bonds_to_the_slab_Å": {"N5–Ni(s)": [1.94], "N11–Ni(s)": [2.01], "O16–Ni(s)": [1.93]}, "own_bonds_Å": {"C1–N5": 1.47, "N5–C6": 1.3, "C6–C7": 1.51, "C6–N11": 1.4, "N11–C12": 1.49, "N11–H17": 1.22, "O16–O18": 1.5}, "bader_charge_e": -0.49, "bader_charges_e": {"C1": 0.31, "N5": -1.1, "C6": 0.98, "C7": 0.02, "N11": -1.05, "C12": 0.28, "O16": -0.57, "O18": -0.59}, "work_function_eV": {"clean": 5.33, "with_it": 4.04}, "d_band_centre_of_the_bonded_atoms_when_clean_eV": -1.46, "moment_of_the_cell_μB": {"clean": 41.45, "with_it": 41.3}, "largest_move_of_a_slab_atom_Å": 0.18, "wavenumbers_cm-1": "579i 52 68 77 90 107 137 143 146 181 189 212 220 228 248 319 355 389 415 513 564 589 677 723 806 950 993 1008 1062 1079 1087 1096 1122 1271 1281 1303 1351 1374 1397 1402 1417 1421 1430 1435 1456 1553 1577 2894 2910 2944 2952 2979 2984 2991 3022 3059 3264", "structure_Å": "C1 0.00 0.00 2.84; H2 -0.53 -0.26 3.77; H3 -0.69 0.57 2.21; H4 0.86 0.65 3.07; N5 0.43 -1.20 2.11; C6 0.96 -2.17 2.80; C7 1.16 -2.08 4.29; H8 1.93 -2.78 4.62; H9 1.48 -1.07 4.57; H10 0.23 -2.29 4.84; N11 1.42 -3.33 2.15; C12 1.01 -4.58 2.83; H13 -0.07 -4.77 2.70; H14 1.56 -5.41 2.36; H15 1.25 -4.57 3.90; O16 3.91 -3.40 2.07; H17 2.64 -3.35 2.17; O18 4.20 -2.15 2.84; H19 4.40 -1.51 2.11; Ni(s) 0.27 -1.17 0.18; Ni(s) 1.45 -3.35 0.14; Ni(s) 4.01 -3.31 0.14"}}, "notes": ["OOH* has no energy, as it relaxed to OH* + O*."], "run_times": ["a search for a fragment's poses with the learned potential PET-MAD (79 atoms): 631 s on 16 vCPUs (AMD EPYC).", "a search for a step's saddles with the learned potential PET-MAD (83 atoms): 1,735 s on 16 vCPUs (Intel Xeon).", "rev-vdW-DF2 search for a saddle and its ends in our DFT code, with the learned potential PET-MAD choosing the steps, 2 runs (83 atoms): 400 to 9,430 s each on 16 vCPUs (AMD EPYC, Intel Xeon).", "rev-vdW-DF2 relaxation of a slab in our DFT code (64 atoms): 78 s on 16 vCPUs (AMD EPYC).", "rev-vdW-DF2 single point on a slab in our DFT code, with a search for lower electronic states, 3 runs (64 to 83 atoms): 123 to 246 s each on 16 vCPUs (AMD EPYC).", "r²SCAN+rVV10 single point on a slab in our DFT code, with a search for lower electronic states, 2 runs (64 to 83 atoms): 667 to 859 s each on 16 vCPUs (AMD EPYC).", "optB88-vdW single point on a slab in our DFT code, with a search for lower electronic states, 2 runs (64 to 83 atoms): 378 to 463 s each on 16 vCPUs (Intel Xeon).", "RPBE single point on a slab in our DFT code, with a search for lower electronic states, 2 runs (64 to 83 atoms): 174 to 187 s each on 16 vCPUs (AMD EPYC, Intel Xeon).", "searches for saddles and their ends with a learned potential, and not DFT (83 atoms): 42 s on one shared H100.", "rev-vdW-DF2 force constants of an adsorbate by finite differences in our DFT code, 4 runs (83 atoms): 767 to 1,851 s each on 16 vCPUs (AMD EPYC, Intel Xeon)."]}